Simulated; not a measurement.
{"formula": "Ba4SnF10", "space_group": "I4/m", "property": "phonon spectrum", "method": {"name": "harmonic phonons by finite displacements in r²SCAN", "program": "Our DFT code for the forces and phonopy 4.13 for the interpolation, with our own scripts for the force constants and sums", "known_error": "In our tests of r²SCAN, 11 of 136 crystals with a measured structure had an imaginary mode, and in 7 crystals whose lowest mode was at 20i to 73i cm⁻¹, VASP's lay within 9 cm⁻¹ of it."}, "notes": ["The force constants are from frozen waves at 4 distinct wavevectors, on a superlattice that is at least 12 Å across.", "The LO–TO splitting is from Born charges and ε∞ found by perturbation theory in our DFT code with r²SCAN.", "The optical frequencies at Γ are without the shift of the longitudinal modes.", "The zone's boundary is listed only where a wave doubles the cell.", "The dispersion's lines are in the reciprocal axes of the conventional cell, and run from Γ up to the wave that doubles the primitive cell. A point with * is interpolated, which is least sure for the lowest branches, and can make a real mode imaginary. At ζ = 0 the longitudinal modes have their shift for that direction.", "A negative frequency is an imaginary one.", "Wavevectors q are in the reciprocal axes of the conventional cell. After ≡ comes the shortest equivalent one.", "The values leave out spin–orbit coupling.", "The remaining notes are on the crystal's structure and ground state.", "The gap of a halide in r²SCAN is typically 25 to 35% too narrow, by our tests."], "caution": "Some of these results are doubtful; see the notes after them.", "values": {"has_imaginary_modes": true, "most_imaginary_frequency_cm-1": -93, "most_imaginary_at": "q = (1/2, 0, 1/2)", "highest_frequency_cm-1": 341, "optical_frequencies_at_gamma_cm-1": [-89, -64, -64, 88, 88, 97, 106, 106, 108, 108, 118, 125, 137, 139, 141, 141, 145, 145, 168, 171, 175, 175, 180, 185, 201, 203, 203, 208, 211, 211, 231, 232, 232, 243, 244, 244, 252, 253, 306, 306, 309, 309], "highest_longitudinal_frequency_at_gamma_cm-1": 341, "frequencies_at_zone_boundary_cm-1": {"q = (1/2, 0, 1/2)": [-93, -82, 30, 62, 66, 69, 69, 72, 79, 79, 103, 106, 112, 119, 132, 136, 136, 145, 149, 159, 168, 171, 187, 190, 196, 202, 204, 205, 214, 214, 217, 218, 222, 223, 226, 232, 234, 242, 243, 250, 290, 302, 304, 315, 317], "q = (1/2, 1/2, 0)": [-87, -62, 50, 51, 55, 58, 69, 87, 95, 97, 98, 98, 105, 126, 126, 132, 139, 143, 145, 153, 157, 161, 162, 171, 185, 187, 195, 196, 202, 214, 217, 223, 224, 227, 232, 235, 239, 242, 248, 251, 305, 306, 319, 325, 329], "q = (0, 0, 1) ≡ (1, 0, 0)": [-76, 36, 36, 66, 71, 71, 72, 77, 80, 80, 90, 109, 109, 122, 126, 128, 136, 136, 139, 139, 161, 164, 174, 185, 185, 186, 193, 194, 200, 200, 216, 216, 216, 231, 231, 232, 242, 244, 244, 248, 319, 320, 320, 323, 324]}, "dispersion_cm-1": {"(ζ, 0, 0)": {"ζ = 0": [-89, -64, 0, 0, 0, 66, 88, 88, 97, 106, 108, 108, 118, 122, 125, 137, 139, 141, 141, 145, 163, 168, 171, 175, 175, 180, 185, 201, 203, 208, 211, 211, 230, 231, 233, 243, 244, 244, 252, 253, 306, 306, 309, 309, 341], "ζ = 1/2*": [-84, -35, 39, 40, 53, 73, 75, 77, 85, 94, 103, 106, 109, 112, 130, 135, 138, 143, 144, 148, 151, 163, 164, 177, 183, 186, 192, 194, 202, 210, 212, 220, 227, 228, 235, 235, 243, 243, 249, 250, 305, 311, 314, 323, 333], "ζ = 1": [-76, 36, 36, 66, 71, 71, 72, 77, 80, 80, 90, 109, 109, 122, 126, 128, 136, 136, 139, 139, 161, 164, 174, 185, 185, 186, 193, 194, 200, 200, 216, 216, 216, 231, 231, 232, 242, 244, 244, 248, 319, 320, 320, 323, 324]}, "(ζ, ζ, 0)": {"ζ = 0": [-89, -64, 0, 0, 0, 66, 88, 88, 97, 106, 108, 108, 118, 122, 125, 137, 139, 141, 141, 145, 163, 168, 171, 175, 175, 180, 185, 201, 203, 208, 211, 211, 230, 231, 233, 243, 244, 244, 252, 253, 306, 306, 309, 309, 341], "ζ = 1/4*": [-88, -63, 28, 28, 53, 66, 75, 80, 88, 103, 105, 106, 120, 123, 128, 133, 135, 141, 143, 153, 158, 163, 163, 172, 184, 187, 192, 197, 199, 208, 212, 220, 227, 232, 234, 238, 242, 243, 249, 252, 303, 307, 315, 316, 337], "ζ = 1/2": [-87, -62, 50, 51, 55, 58, 69, 87, 95, 97, 98, 98, 105, 126, 126, 132, 139, 143, 145, 153, 157, 161, 162, 171, 185, 187, 195, 196, 202, 214, 217, 223, 224, 227, 232, 235, 239, 242, 248, 251, 305, 306, 319, 325, 329]}, "(0, 0, ζ)": {"ζ = 0": [-64, -64, 0, 0, 0, 61, 88, 88, 97, 106, 106, 108, 108, 118, 136, 137, 139, 141, 141, 145, 145, 168, 171, 175, 175, 180, 196, 201, 203, 203, 211, 211, 231, 233, 233, 243, 244, 244, 252, 253, 306, 306, 309, 309, 341], "ζ = 5/12*": [-89, -89, 38, 49, 49, 73, 78, 78, 90, 92, 94, 103, 103, 110, 128, 146, 146, 154, 155, 158, 158, 158, 186, 196, 196, 198, 198, 201, 201, 215, 215, 217, 220, 227, 232, 232, 239, 243, 243, 249, 301, 301, 302, 303, 333], "ζ = 1/2*": [-88, -88, 28, 59, 59, 72, 74, 74, 85, 89, 99, 99, 103, 111, 131, 145, 145, 150, 154, 160, 160, 161, 188, 197, 199, 200, 200, 204, 204, 213, 213, 213, 223, 223, 234, 234, 234, 242, 242, 250, 300, 300, 302, 304, 330], "ζ = 1": [-76, 36, 36, 66, 71, 71, 72, 77, 80, 80, 90, 109, 109, 122, 126, 128, 136, 136, 139, 139, 161, 164, 174, 185, 185, 186, 193, 194, 200, 200, 216, 216, 216, 231, 231, 232, 242, 244, 244, 248, 319, 320, 320, 323, 324]}}, "density_of_states": {"bin_width_cm-1": 20, "percent_of_modes": [0, 2, 3, 7, 7, 7, 5, 10, 5, 9, 10, 11, 7, 0, 1, 8, 2, 0], "percent_imaginary": 4.9}, "mean_frequency_cm-1": null, "zero_point_energy_meV_per_atom": null, "vibrational_entropy_J_per_K_mol_atoms": null, "isochoric_heat_capacity_J_per_K_mol_atoms": null}, "structure": {"cell": {"a": 9.671, "c": 6.123}, "sites": [["Ba", "8h", 0.2023, 0.3993, 0], ["Sn", "2a", 0, 0, 0], ["F", "4d", 0, 0.5, 0.25], ["F", "16i", 0.097, 0.1936, 0.2411]], "relaxed_in": "r²SCAN", "starting_structure": "a calculated one from the Alexandria database"}, "ground_state": {"method": "r²SCAN", "program": "our DFT code", "energy_above_hull_meV_per_atom": 53, "magnetic_order": "none"}, "notes_on_the_results": {"notes": ["There are imaginary modes at 4 of the 4 wavevectors that were calculated. The lowest calculated mode is 93i cm⁻¹ at q = (1/2, 0, 1/2). It has 61% of its kinetic energy on F and 38% on Sn. F moves furthest. So the crystal would distort at 0 K, unless zero-point motion prevents it. Heat can make such a structure stable, which harmonic phonons can't show.", "The sums over the modes don't count as values, since they need every mode to be real. With every imaginary mode, which is 4.9% of all, taken as a real one of the same size, the sums over the zone give a mean frequency of 172 cm⁻¹, a zero-point energy of 31.9 meV per atom, and at 298 K an entropy of 33.9 and a heat capacity of 23.3 J/(K·mol of atoms). The lowest gap in the spectrum runs from 253 to 290 cm⁻¹."]}, "run_times": {"this_property": ["Our DFT code, r²SCAN single point, 60 runs: from 13 s (15 atoms, 32 k-points) to 33 s (30 atoms, 16 k-points) on 4 vCPUs (AMD EPYC), summing to 27 min.", "Our DFT code, r²SCAN DFPT permittivity and Born charges with their ground state (15 atoms, 32 k-points, further k-points of its own for the field's response): 10 s on 16 vCPUs (AMD EPYC).", "phonopy, phonon spectrum and thermal properties from given force constants (15 atoms): 5 s on 4 vCPUs (AMD EPYC).", "phonopy, phonon density of states from given force constants (15 atoms): 3 s on 4 vCPUs (AMD EPYC).", "phonopy, phonon dispersion from given force constants (15 atoms): 1 s on 4 vCPUs (AMD EPYC).", "Together these used 1.8 vCPU-hours."]}}